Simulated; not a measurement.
{"formula": "V5O9", "space_group": "P-1", "property": "surface energy and work function", "of": {"face": "(0 1 0)", "terminations": ["O, with 2 O at 0.10 Å beneath it as cut", "V, with O at 0.85 Å beneath it as cut"]}, "method": {"name": "r²SCAN on a slab", "program": "dft", "known_error": "In our r²SCAN tests on four faces of Fe and Ni, work functions were 0.25 to 1.0 eV too low, and Fe's mean surface energy matched measurement; other magnets' are untested."}, "notes": ["The slab was started in the crystal's magnetic order, and no other was tried at the face.", "The surface stress is rough: in our test on one face of a metal, it went from 0.8 to 1.9 N/m with the mesh and the thickness.", "The moments are sizes, for each element's outermost atoms, however deep those lie. Each is within a sphere whose radius is about 0.4 of its atom's shortest bond, so a change in that bond at the face changes the value by that alone.", "The cut breaks 15.8 V–O (1.92 to 2.03 Å) bonds per nm², for the two new faces together.", "The slab's two sides differ, so its energy and stress are their means, and any pair of numbers is in the order of the terminations.", "The slab's atoms weren't shaken in DFT, so any distortion that orders the orbitals at the face may have been missed. In our tests with a U on six faces whose ions have a choice of orbitals, shaking lowered two surface energies, by 12 and 23%.", "The slab is bare and stoichiometric. A learned potential (PET-OMat) chose its cut and starting positions, from which r²SCAN relaxed it, with its middle held. A reconstruction may have been missed, and no other thickness was tried.", "The remaining notes are on the crystal's structure and ground state.", "Without a U, r²SCAN can turn an insulating oxide or halide with moments into a metal.", "r²SCAN can give a metal moments that are too large, or that the real one lacks, and can choose the wrong order."], "caution": "Some of these results are doubtful; see the notes after them.", "structure": {"cell": {"a": 5.484, "b": 6.984, "c": 8.365, "alpha": 69.44, "beta": 74.99, "gamma": 70.58}, "sites": [["V", "1a", 0, 0, 0], ["V", "1c", 0, 0.5, 0], ["V", "2i", 0.2769, 0.1786, 0.5766], ["V", "2i", 0.28, 0.677, 0.5785], ["V", "2i", 0.3424, 0.666, 0.2016], ["V", "2i", 0.3502, 0.1569, 0.205], ["O", "2i", 0.0274, 0.6863, 0.7593], ["O", "2i", 0.059, 0.705, 0.419], ["O", "2i", 0.0894, 0.6921, 0.0788], ["O", "2i", 0.2581, 0.9654, 0.1393], ["O", "2i", 0.2853, 0.9918, 0.7999], ["O", "2i", 0.312, 0.9694, 0.46], ["O", "2i", 0.375, 0.3478, 0.9779], ["O", "2i", 0.4068, 0.3507, 0.3234], ["O", "2i", 0.4198, 0.3656, 0.6337]], "relaxed_in": "r²SCAN", "starting_structure": "a calculated one from the Materials Project", "slab": {"atoms": 56, "thickness_A": 12.6, "surface_cell": {"a": 5.48, "b": 8.36, "gamma": 105.0}}}, "values": {"mean_surface_energy_J_per_m2": 1.27, "work_function_eV": [4.92, 3.65], "mean_tensile_surface_stress_averaged_over_directions_N_per_m": 0.1, "outer_atoms_move_out_from_slab_middle_A": [{"O": -0.02}, {"V": -0.25}], "moment_within_spheres_of_topmost_atoms_μB": [{"V": 0.83}, {"V": 1.26}], "their_moment_within_spheres_in_the_crystal_μB": [{"V": 1.1}, {"V": 1.29}]}, "ground_state": {"method": "r²SCAN", "program": "dft", "energy_above_hull_meV_per_atom": 0, "magnetic_order": "ferromagnetic"}, "notes_on_the_results": {"notes": ["In r²SCAN+U (U = 1 eV on V) the crystal has a gap of 0.31 eV. Here it's relaxed and cut without the U, which our slabs keep only for closed shells, or for magnets with a clear gap. The slab's d or f electrons may still have settled in other orbitals than the crystal's, which isn't checked directly.", "Another cut of this face gives 1.27 J/m², as the mean of its two sides.", "The remaining notes are on the crystal's structure and ground state.", "The crystal's relaxation began in space group P1 with 28 atoms in the primitive cell, and ended within 0.03 Å of the higher symmetry of space group P-1."]}, "run_times": {"this_property": ["The learned potential PET-OMat, first guess at the structure, which DFT may not use (28 atoms): 11 s on 4 vCPUs (AMD EPYC).", "The learned potential PET-OMat, screening and relaxations of candidate slabs, 4 runs: from 87 s (at most 96 atoms, 1 face) to 5.0 min (at most 96 atoms, 12 faces) on 16 vCPUs, summing to 11 min.", "r²SCAN relaxation in a fixed cell, 6 runs (spin-polarised, cell with vacuum): from 3.3 min (56 atoms, 42 k-points, 10 steps) to 26 min (112 atoms, 18 k-points, 11 steps) on 16 vCPUs, summing to 78 min.", "r²SCAN single point, 9 runs (spin-polarised): from 2.3 min (28 atoms, 720 k-points) to 23 min (112 atoms, 32 k-points, cell with vacuum) on 16 vCPUs, summing to 69 min.", "Together these used 42 vCPU-hours.", "These runs were for 6 cuts of its faces together."]}}